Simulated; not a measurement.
{"material": "CoAl on β-Ga₂O₃(100)", "family": "contacts to zinc oxide and gallium oxide", "design": {"semiconductor": "beta-Ga2O3", "face": "(100)", "contact": "CoAl"}, "name": "CoAl on β-Ga₂O₃(100)", "semiconductor": "beta-Ga2O3", "semiconductor_face": "(100)", "contact": "CoAl", "contact_structure": "CsCl type", "contact_space_group": "Pm-3m", "spin": "none, so any magnetic order is left out", "terminating_element": null, "segregated_element": null, "method": "Periodic cells of alternating semiconductor and contact, each with two interfaces and its own orientation of the contact, which takes the strain. The learned potential PET-MAD chose each cell's endings and arrangement. The DFT code then relaxed all but the semiconductor's middle in r²SCAN (PAW, 480 eV). A barrier joins r²SCAN's Fermi level to the bulk's HSE06 band edges through the electrostatic potential in that middle. It and the interface energy are means of the cell's two interfaces. The interface energy is against the bulk semiconductor and the strained contact, whose strain energy is the learned potential's, at the chemical potentials given, which are in the middle of any range that is left free, and against the pure element for any added atoms. That with no reservoir has each cell at the potentials that favour it least, of those that the two crystals allow. A relaxation has settled once its forces are under 0.12 eV/Å and the next step promises under 0.03 eV, or once they are under 0.35 eV/Å and two steps have gained under 0.03 eV.", "check_against_measurements": {"summary": "This method failed its comparison with measurements on such contacts. Against published electron barriers of 28 contacts on ZnO and β-Ga₂O₃, it was 0.57 eV off (root mean square), and 0.28 eV too low on average. The difference between two contacts was 0.75 eV off, which is worse than the 0.25 eV of predicting none, as it makes barriers vary with the metal far more than measured ones do. Compounds and interface energies are unchecked. That comparison came before the search was made to favour stoichiometric faces, and a rerun of most of its cases was still worse than predicting none. The calculated gaps of ZnO and β-Ga₂O₃ are only 2.50 and 4.19 eV, against a measured 3.35 (as quoted in Allen's thesis, University of Canterbury, 2008) and 4.88 (as quoted by Mock et al., Physical Review B 96, 245205, 2017), so hole barriers are probably too low. So these values are this method's, and aren't known to be a real contact's.", "properties": {}}, "notes": ["every interface is clean and at 0 K; the search lets the outer 3 to 4 Å of each crystal mix, which for a reactive metal can take up most or all of the contact, as that may be only 11 Å thick", "the search is short and can miss the lowest arrangement, and the barriers have no image lowering or band bending", "the k-mesh is shifted to leave out the zone's centre, so states at a band's very edge aren't sampled; a negative barrier means that the Fermi level lies in the band, and its size is rough", "in choosing the cells, any more or less O than a stoichiometric face has was priced at whichever end of the semiconductor's range of chemical potentials favours it least"], "caution": "Some of these results are doubtful; see the notes after them.", "electron_barrier_eV": -0.04, "hole_barrier_eV": 4.22, "hse06_band_gap_eV": 4.19, "interface_energy_J_per_m2": -1.4, "interface_energy_with_no_reservoir_J_per_m2": 1.19, "values_are": "means over the cells", "cells_without_a_result": 0, "barrier_standard_error_eV": 0.16, "barrier_standard_error_is": "from the 0.27 eV by which such a contact's cells usually scatter", "chemical_potentials_against_the_elements_eV": {"Ga": -2.61, "O": -1.74, "Co": -0.54, "Al": -0.54}, "cells": [{"contact_face": "(100)", "contact_strains_percent": [1.4, -3.1], "area_angstrom2": 70.6, "formula": "Al47Co36Ga64O104", "electron_barrier_eV": -0.1, "hole_barrier_eV": 4.29, "interface_energy_J_per_m2": -1.15, "rough_electron_barriers_at_the_semiconductors_upper_and_lower_faces_from_the_field_in_its_middle_eV": [0.27, -0.47], "k_mesh": [4, 4, 1], "largest_force_eV_per_angstrom": 0.087, "relaxation_settled": true, "thickest_mixed_layer_angstrom": 2.5, "contact_atoms": 83, "contact_atoms_over_3.6_angstrom_from_the_semiconductors": 50, "structure_from_the_learned_potential": {"lattice_angstrom": [[6.077, 5.808, 0.0], [-6.077, 5.808, 0.0], [3.646, -0.743, 39.624]], "species": ["Al", "Al", "Al", "Al", "Al", "Al", "Al", "Al", "Al", "Co", "Co", "Co", "Co", "Co", "Co", "Co", "Co", "Co", "Al", "Al", "Al", "Al", "Al", "Al", "Al", "Al", "Al", "O", "O", "O", "O", "O", "O", "O", "O", "Ga", "Ga", "Al", "Al", "Ga", "Ga", "Ga", "Ga", "O", "O", "O", "O", "O", "O", "O", "O", "Ga", "Ga", "Ga", "Ga", "Ga", "Ga", "O", "O", "Ga", "Ga", "O", "O", "O", "O", "O", "O", "O", "O", "O", "O", "O", "O", "O", "O", "Ga", "Ga", "Ga", "Ga", "Ga", "Ga", "Ga", "Ga", "O", "O", "O", "O", "O", "O", "O", "O", "Ga", "Ga", "Ga", "Ga", "Ga", "Ga", "Ga", "Ga", "O", "O", "O", "O", "O", "O", "O", "O", "O", "O", "O", "O", "O", "O", "O", "O", "Ga", "Ga", "Ga", "Ga", "Ga", "Ga", "Ga", "Ga", "O", "O", "O", "O", "O", "O", "O", "O", "Ga", "Ga", "Ga", "Ga", "Ga", "Ga", "Ga", "Ga", "O", "O", "O", "O", "O", "O", "O", "O", "O", "O", "O", "O", "O", "O", "O", "O", "Ga", "Ga", "Ga", "Ga", "Ga", "Ga", "Ga", "Ga", "O", "O", "O", "O", "O", "O", "O", "O", "Ga", "Ga", "Ga", "Ga", "Ga", "Ga", "O", "O", "Ga", "O", "O", "O", "Ga", "O", "O", "O", "Al", "O", "Al", "Ga", "O", "O", "O", "O", "O", "O", "Al", "Al", "O", "Al", "Al", "Al", "Al", "Al", "Ga", "Co", "Co", "Co", "Co", "Co", "Co", "Co", "Co", "Co", "Al", "Al", "Al", "Al", "Al", "Al", "Al", "Al", "Al", "Co", "Co", "Co", "Co", "Co", "Co", "Co", "Co", "Co", "Al", "Al", "Al", "Al", "Al", "Al", "Al", "Al", "Al", "Co", "Co", "Co", "Co", "Co", "Co", "Co", "Co", "Co"], "cartesian_positions_angstrom": [[-3.041, 8.576, -16.051], [1.003, 4.707, -16.035], [3.036, 6.652, -16.026], [-1.024, 2.768, -16.026], [-1.004, 10.515, -16.024], [-1.015, 6.645, -16.025], [1.018, 8.585, -16.015], [-5.066, 6.635, -16.013], [-3.041, 4.705, -16.011], [3.028, 4.723, -14.593], [0.978, 2.764, -14.572], [-0.994, 8.591, -14.571], [-3.038, 6.642, -14.558], [-1.01, 4.723, -14.539], [1.0, 6.623, -14.527], [5.069, 6.605, -14.524], [3.043, 8.572, -14.514], [1.028, 10.533, -14.473], [2.987, 2.818, -13.325], [-1.053, 2.72, -13.232], [1.052, 8.55, -13.211], [3.019, 6.57, -13.172], [0.964, 4.676, -13.15], [-2.959, 4.762, -13.132], [-1.032, 10.473, -13.114], [-1.051, 6.745, -13.102], [-5.021, 6.689, -13.068], [1.291, 8.413, -11.405], [-1.174, 2.459, -11.396], [-2.578, 4.657, -11.317], [0.926, 4.409, -11.294], [-1.265, 7.126, -11.285], [2.983, 6.547, -11.27], [1.237, 1.33, -11.233], [-1.17, 10.197, -11.174], [-2.657, 8.529, -10.934], [-2.963, 2.837, -10.878], [0.382, 2.796, -10.695], [0.302, 9.469, -10.439], [1.518, 5.779, -10.14], [-1.599, 5.763, -10.089], [4.381, 5.879, -10.066], [-4.622, 5.646, -9.989], [-0.014, 5.86, -9.116], [-0.23, 0.377, -9.017], [-3.05, 6.054, -9.007], [3.12, 8.592, -8.995], [-2.925, 8.729, -9.008], [0.148, 3.014, -8.966], [2.928, 5.664, -8.951], [0.022, 8.684, -8.89], [-1.416, 2.897, -7.899], [1.65, 2.943, -7.852], [1.596, 8.726, -7.848], [-1.483, 8.734, -7.808], [0.008, 5.745, -7.076], [6.046, 5.802, -7.076], [-1.513, 4.545, -7.135], [-4.559, 4.588, -7.142], [-3.03, 5.779, -7.077], [3.027, 5.733, -7.012], [4.569, 4.546, -6.994], [1.518, 4.516, -6.958], [1.529, 7.141, -6.925], [-4.547, 7.172, -6.922], [-1.495, 7.144, -6.901], [4.538, 7.178, -6.887], [-3.034, 5.946, -5.106], [0.016, 0.148, -5.1], [-0.0, 5.953, -5.096], [3.041, 5.963, -5.069], [-3.038, 8.578, -4.931], [0.0, 2.77, -4.931], [0.0, 8.578, -4.931], [3.038, 8.578, -4.931], [-1.519, 7.369, -4.864], [1.519, 1.561, -4.864], [1.519, 7.369, -4.864], [-1.519, 1.561, -4.864], [-3.038, 4.38, -4.054], [0.0, 10.188, -4.054], [0.0, 4.38, -4.054], [3.038, 4.38, -4.054], [-1.519, 4.423, -3.02], [-4.557, 4.423, -3.02], [1.519, 4.423, -3.02], [4.557, 4.423, -3.02], [-1.519, 7.234, -2.931], [-4.557, 7.234, -2.931], [1.519, 7.234, -2.931], [4.557, 7.234, -2.931], [0.0, 7.276, -1.897], [-3.038, 7.276, -1.897], [3.038, 7.276, -1.897], [0.0, 1.469, -1.897], [-1.519, 4.288, -1.087], [1.519, 10.096, -1.087], [1.519, 4.288, -1.087], [-1.519, 10.096, -1.087], [0.0, 3.079, -1.02], [-3.038, 3.079, -1.02], [3.038, 3.079, -1.02], [0.0, 8.886, -1.02], [0.0, 5.69, -0.913], [-3.038, 5.69, -0.913], [3.038, 5.69, -0.913], [0.0, 11.498, -0.913], [-1.519, 4.504, 0.913], [-4.557, 4.504, 0.913], [1.519, 4.504, 0.913], [4.557, 4.504, 0.913], [-1.519, 7.116, 1.02], [-4.557, 7.116, 1.02], [1.519, 7.116, 1.02], [4.557, 7.116, 1.02], [0.0, 5.907, 1.087], [-3.038, 5.907, 1.087], [3.038, 5.907, 1.087], [0.0, 0.099, 1.087], [-1.519, 2.918, 1.897], [1.519, 8.726, 1.897], [1.519, 2.918, 1.897], [-1.519, 8.726, 1.897], [0.0, 2.961, 2.931], [-3.038, 2.961, 2.931], [3.038, 2.961, 2.931], [0.0, 8.769, 2.931], [0.0, 5.772, 3.02], [-3.038, 5.772, 3.02], [3.038, 5.772, 3.02], [0.0, 11.58, 3.02], [1.519, 5.814, 4.054], [-1.519, 5.814, 4.054], [4.557, 5.814, 4.054], [-4.557, 5.814, 4.054], [0.0, 2.826, 4.864], [3.038, 8.634, 4.864], [-3.038, 8.634, 4.864], [0.0, 8.634, 4.864], [1.519, 1.616, 4.931], [-1.519, 1.616, 4.931], [-1.519, 7.424, 4.931], [1.519, 7.424, 4.931], [1.52, 4.236, 5.081], [-1.521, 4.235, 5.067], [-1.518, 10.042, 5.068], [1.52, 10.048, 5.082], [-0.023, 8.851, 6.899], [-3.018, 3.044, 6.909], [-0.009, 3.052, 6.909], [3.05, 3.042, 6.915], [3.045, 5.643, 7.008], [-0.007, 5.642, 7.032], [-3.012, 5.649, 7.048], [-0.022, 11.444, 7.06], [-4.553, 4.458, 7.028], [-1.511, 4.433, 7.034], [4.544, 4.428, 7.043], [1.524, 4.445, 7.05], [-0.04, 7.27, 7.839], [3.079, 7.256, 7.845], [-0.056, 1.467, 7.862], [-3.002, 7.27, 7.878], [1.508, 7.272, 8.844], [1.504, 1.533, 8.842], [1.516, 10.085, 8.964], [4.541, 7.297, 8.991], [-1.492, 7.295, 9.014], [-1.557, 10.098, 9.054], [-1.476, 4.328, 9.05], [1.548, 4.382, 9.054], [-0.001, 10.255, 9.953], [-3.041, 4.244, 9.992], [0.035, 4.373, 10.031], [3.038, 4.305, 10.136], [1.618, 7.265, 10.672], [-4.55, 7.138, 10.694], [-3.147, 5.869, 10.836], [-0.017, 0.21, 10.949], [-1.754, 7.147, 10.934], [3.03, 8.504, 11.016], [-3.108, 8.492, 11.068], [2.979, 5.929, 11.082], [4.485, 7.177, 11.024], [0.123, 2.788, 11.059], [0.055, 6.026, 11.108], [0.25, 8.759, 11.119], [0.718, 9.252, 12.764], [-1.706, 6.714, 12.938], [-0.088, 6.068, 12.95], [0.308, 2.65, 12.929], [-1.325, 1.846, 13.126], [-4.547, 7.085, 13.29], [0.8, 7.562, 13.409], [0.461, 4.45, 13.415], [-4.028, 4.356, 13.448], [-0.446, 10.396, 13.474], [-2.932, 7.063, 14.21], [-5.258, 5.71, 14.432], [-2.513, 8.674, 14.813], [-1.468, 1.953, 14.94], [-1.292, 9.931, 14.957], [-3.331, 4.029, 15.056], [0.489, 4.121, 15.206], [0.668, 7.767, 15.224], [2.647, 5.901, 15.283], [0.541, 2.013, 16.374], [-3.482, 5.935, 16.386], [2.629, 3.863, 16.42], [-1.467, 7.862, 16.448], [4.691, 5.906, 16.473], [0.617, 9.791, 16.479], [-1.448, 3.934, 16.488], [2.663, 7.874, 16.509], [0.646, 5.918, 16.596], [-1.449, 5.905, 17.819], [-5.455, 5.918, 17.866], [-3.489, 7.801, 17.868], [-1.408, 9.767, 17.886], [-1.391, 2.038, 17.902], [0.602, 3.922, 17.909], [-3.449, 4.01, 17.902], [0.594, 7.868, 17.94], [2.656, 5.878, 17.945], [0.609, 2.019, 19.358], [-3.447, 5.909, 19.35], [-1.42, 3.975, 19.342], [4.67, 5.899, 19.338], [0.608, 9.79, 19.351], [2.642, 7.848, 19.338], [2.632, 3.943, 19.326], [-1.43, 7.826, 19.322], [0.6, 5.895, 19.343], [0.604, 3.964, 20.753], [-3.446, 7.834, 20.759], [-1.418, 5.9, 20.749], [-1.42, 2.032, 20.755], [-5.47, 5.902, 20.764], [-3.444, 3.968, 20.756], [2.63, 5.9, 20.747], [-1.42, 9.769, 20.747], [0.606, 7.836, 20.749], [0.605, 2.032, 22.189], [-3.44, 5.898, 22.184], [-1.415, 3.966, 22.185], [4.655, 5.902, 22.178], [0.606, 9.776, 22.177], [2.639, 7.838, 22.173], [2.63, 3.965, 22.172], [-1.425, 7.832, 22.17], [0.606, 5.896, 22.174]]}, "structure_relaxed_in_r2scan": {"lattice_angstrom": [[6.077, 5.808, 0.0], [-6.077, 5.808, 0.0], [3.633, -0.741, 39.533]], "species": ["Al", "Al", "Al", "Al", "Al", "Al", "Al", "Al", "Al", "Co", "Co", "Co", "Co", "Co", "Co", "Co", "Co", "Co", "Al", "Al", "Al", "Al", "Al", "Al", "Al", "Al", "Al", "O", "O", "O", "O", "O", "O", "O", "O", "Ga", "Ga", "Al", "Al", "Ga", "Ga", "Ga", "Ga", "O", "O", "O", "O", "O", "O", "O", "O", "Ga", "Ga", "Ga", "Ga", "Ga", "Ga", "O", "O", "Ga", "Ga", "O", "O", "O", "O", "O", "O", "O", "O", "O", "O", "O", "O", "O", "O", "Ga", "Ga", "Ga", "Ga", "Ga", "Ga", "Ga", "Ga", "O", "O", "O", "O", "O", "O", "O", "O", "Ga", "Ga", "Ga", "Ga", "Ga", "Ga", "Ga", "Ga", "O", "O", "O", "O", "O", "O", "O", "O", "O", "O", "O", "O", "O", "O", "O", "O", "Ga", "Ga", "Ga", "Ga", "Ga", "Ga", "Ga", "Ga", "O", "O", "O", "O", "O", "O", "O", "O", "Ga", "Ga", "Ga", "Ga", "Ga", "Ga", "Ga", "Ga", "O", "O", "O", "O", "O", "O", "O", "O", "O", "O", "O", "O", "O", "O", "O", "O", "Ga", "Ga", "Ga", "Ga", "Ga", "Ga", "Ga", "Ga", "O", "O", "O", "O", "O", "O", "O", "O", "Ga", "Ga", "Ga", "Ga", "Ga", "Ga", "O", "O", "Ga", "O", "O", "O", "Ga", "O", "O", "O", "Al", "O", "Al", "Ga", "O", "O", "O", "O", "O", "O", "Al", "Al", "O", "Al", "Al", "Al", "Al", "Al", "Ga", "Co", "Co", "Co", "Co", "Co", "Co", "Co", "Co", "Co", "Al", "Al", "Al", "Al", "Al", "Al", "Al", "Al", "Al", "Co", "Co", "Co", "Co", "Co", "Co", "Co", "Co", "Co", "Al", "Al", "Al", "Al", "Al", "Al", "Al", "Al", "Al", "Co", "Co", "Co", "Co", "Co", "Co", "Co", "Co", "Co"], "cartesian_positions_angstrom": [[-3.032, 8.575, -16.042], [1.012, 4.706, -16.02], [3.044, 6.65, -16.009], [-1.017, 2.766, -16.009], [-0.998, 10.513, -16.012], [-1.008, 6.644, -16.013], [1.028, 8.581, -15.998], [-5.058, 6.634, -16.0], [-3.031, 4.702, -15.996], [3.038, 4.719, -14.584], [0.983, 2.764, -14.555], [-0.982, 8.588, -14.562], [-3.032, 6.64, -14.554], [-1.002, 4.729, -14.53], [1.009, 6.621, -14.516], [5.08, 6.602, -14.515], [3.048, 8.575, -14.496], [1.032, 10.533, -14.461], [3.001, 2.807, -13.335], [-1.04, 2.733, -13.228], [1.06, 8.547, -13.2], [3.042, 6.57, -13.17], [0.982, 4.681, -13.147], [-2.958, 4.761, -13.138], [-1.026, 10.468, -13.129], [-1.036, 6.734, -13.105], [-5.017, 6.684, -13.076], [1.291, 8.407, -11.38], [-1.149, 2.537, -11.388], [-2.656, 4.68, -11.298], [0.954, 4.434, -11.278], [-1.231, 7.111, -11.271], [3.027, 6.568, -11.258], [1.207, 1.282, -11.221], [-1.166, 10.186, -11.143], [-2.633, 8.524, -10.953], [-2.949, 2.828, -10.894], [0.422, 2.804, -10.7], [0.299, 9.452, -10.417], [1.501, 5.827, -10.139], [-1.612, 5.754, -10.091], [4.368, 5.861, -10.047], [-4.611, 5.628, -9.987], [-0.036, 5.838, -9.082], [-0.244, 0.338, -8.987], [-3.062, 6.044, -8.986], [3.124, 8.613, -8.99], [-2.911, 8.737, -9.003], [0.163, 2.986, -8.958], [2.91, 5.693, -8.928], [0.028, 8.683, -8.857], [-1.407, 2.896, -7.912], [1.664, 2.942, -7.855], [1.613, 8.724, -7.844], [-1.489, 8.731, -7.798], [0.004, 5.729, -7.081], [6.042, 5.794, -7.074], [-1.517, 4.527, -7.083], [-4.562, 4.576, -7.093], [-3.033, 5.769, -7.073], [3.022, 5.726, -7.009], [4.564, 4.539, -6.953], [1.514, 4.509, -6.929], [1.527, 7.144, -6.889], [-4.548, 7.172, -6.889], [-1.5, 7.139, -6.87], [4.539, 7.18, -6.863], [-3.036, 5.953, -5.072], [0.012, 0.155, -5.066], [-0.002, 5.959, -5.064], [3.04, 5.969, -5.039], [-3.038, 8.578, -4.931], [0.0, 2.77, -4.931], [0.0, 8.578, -4.931], [3.038, 8.578, -4.931], [-1.519, 7.369, -4.864], [1.519, 1.561, -4.864], [1.519, 7.369, -4.864], [-1.519, 1.561, -4.864], [-3.038, 4.38, -4.054], [0.0, 10.188, -4.054], [0.0, 4.38, -4.054], [3.038, 4.38, -4.054], [-1.519, 4.423, -3.02], [-4.557, 4.423, -3.02], [1.519, 4.423, -3.02], [4.557, 4.423, -3.02], [-1.519, 7.234, -2.931], [-4.557, 7.234, -2.931], [1.519, 7.234, -2.931], [4.557, 7.234, -2.931], [0.0, 7.276, -1.897], [-3.038, 7.276, -1.897], [3.038, 7.276, -1.897], [0.0, 1.469, -1.897], [-1.519, 4.288, -1.087], [1.519, 10.096, -1.087], [1.519, 4.288, -1.087], [-1.519, 10.096, -1.087], [0.0, 3.079, -1.02], [-3.038, 3.079, -1.02], [3.038, 3.079, -1.02], [0.0, 8.886, -1.02], [0.0, 5.69, -0.913], [-3.038, 5.69, -0.913], [3.038, 5.69, -0.913], [0.0, 11.498, -0.913], [-1.519, 4.504, 0.913], [-4.557, 4.504, 0.913], [1.519, 4.504, 0.913], [4.557, 4.504, 0.913], [-1.519, 7.116, 1.02], [-4.557, 7.116, 1.02], [1.519, 7.116, 1.02], [4.557, 7.116, 1.02], [0.0, 5.907, 1.087], [-3.038, 5.907, 1.087], [3.038, 5.907, 1.087], [0.0, 0.099, 1.087], [-1.519, 2.918, 1.897], [1.519, 8.726, 1.897], [1.519, 2.918, 1.897], [-1.519, 8.726, 1.897], [0.0, 2.961, 2.931], [-3.038, 2.961, 2.931], [3.038, 2.961, 2.931], [0.0, 8.769, 2.931], [0.0, 5.772, 3.02], [-3.038, 5.772, 3.02], [3.038, 5.772, 3.02], [0.0, 11.58, 3.02], [1.519, 5.814, 4.054], [-1.519, 5.814, 4.054], [4.557, 5.814, 4.054], [-4.557, 5.814, 4.054], [0.0, 2.826, 4.864], [3.038, 8.634, 4.864], [-3.038, 8.634, 4.864], [0.0, 8.634, 4.864], [1.519, 1.616, 4.931], [-1.519, 1.616, 4.931], [-1.519, 7.424, 4.931], [1.519, 7.424, 4.931], [1.522, 4.226, 5.05], [-1.521, 4.229, 5.043], [-1.52, 10.036, 5.042], [1.522, 10.044, 5.054], [-0.023, 8.85, 6.863], [-3.018, 3.046, 6.875], [0.001, 3.042, 6.886], [3.041, 3.031, 6.898], [3.041, 5.645, 6.97], [-0.0, 5.647, 6.978], [-3.01, 5.662, 7.027], [-0.014, 11.462, 7.019], [-4.55, 4.471, 7.027], [-1.503, 4.435, 7.054], [4.547, 4.436, 7.051], [1.524, 4.437, 7.068], [-0.04, 7.264, 7.829], [3.084, 7.254, 7.847], [-0.04, 1.466, 7.909], [-3.031, 7.268, 7.929], [1.507, 7.271, 8.816], [1.496, 1.529, 8.907], [1.521, 10.082, 8.928], [4.536, 7.297, 8.963], [-1.486, 7.295, 8.981], [-1.549, 10.105, 9.014], [-1.448, 4.325, 9.033], [1.542, 4.38, 9.04], [0.007, 10.267, 9.937], [-3.031, 4.239, 9.972], [0.048, 4.34, 10.076], [3.049, 4.316, 10.123], [1.614, 7.275, 10.658], [-4.556, 7.144, 10.849], [-3.137, 5.872, 10.759], [-0.047, 0.212, 10.901], [-1.752, 7.135, 10.928], [3.039, 8.496, 10.956], [-3.058, 8.506, 11.017], [2.971, 5.934, 11.048], [4.482, 7.182, 11.131], [0.126, 2.802, 11.129], [0.059, 6.04, 11.073], [0.277, 8.789, 11.092], [0.722, 9.292, 12.75], [-1.723, 6.706, 12.869], [-0.099, 6.097, 12.926], [0.287, 2.624, 13.079], [-1.385, 1.809, 13.063], [-4.515, 7.059, 13.053], [0.781, 7.589, 13.36], [0.446, 4.495, 13.362], [-3.979, 4.329, 13.38], [-0.434, 10.45, 13.427], [-2.963, 7.069, 14.148], [-5.259, 5.734, 14.471], [-2.483, 8.684, 14.681], [-1.523, 1.939, 14.902], [-1.285, 9.943, 14.904], [-3.337, 4.031, 15.005], [0.484, 4.145, 15.157], [0.681, 7.782, 15.19], [2.635, 5.9, 15.255], [0.542, 2.009, 16.19], [-3.486, 5.952, 16.296], [2.635, 3.854, 16.378], [-1.489, 7.859, 16.382], [4.662, 5.896, 16.411], [0.608, 9.783, 16.403], [-1.463, 3.933, 16.419], [2.663, 7.88, 16.464], [0.644, 5.922, 16.535], [-1.452, 5.907, 17.754], [-5.46, 5.922, 17.769], [-3.503, 7.792, 17.794], [-1.402, 9.766, 17.818], [-1.387, 2.034, 17.816], [0.595, 3.921, 17.825], [-3.46, 4.022, 17.823], [0.581, 7.866, 17.874], [2.642, 5.878, 17.892], [0.598, 2.019, 19.276], [-3.454, 5.91, 19.273], [-1.426, 3.969, 19.267], [4.665, 5.901, 19.264], [0.602, 9.792, 19.282], [2.64, 7.854, 19.269], [2.628, 3.936, 19.256], [-1.44, 7.83, 19.259], [0.595, 5.892, 19.275], [0.6, 3.962, 20.679], [-3.454, 7.832, 20.683], [-1.423, 5.898, 20.673], [-1.425, 2.032, 20.68], [-5.473, 5.903, 20.687], [-3.449, 3.97, 20.682], [2.623, 5.899, 20.675], [-1.423, 9.77, 20.674], [0.602, 7.836, 20.675], [0.597, 2.032, 22.127], [-3.446, 5.899, 22.119], [-1.422, 3.964, 22.123], [4.649, 5.902, 22.113], [0.6, 9.776, 22.113], [2.636, 7.838, 22.112], [2.626, 3.963, 22.107], [-1.433, 7.833, 22.11], [0.599, 5.894, 22.114]]}}, {"contact_face": "(100)", "contact_strains_percent": [3.2, -4.8], "area_angstrom2": 70.6, "formula": "Al47Co36Ga62O104", "electron_barrier_eV": 0.03, "hole_barrier_eV": 4.16, "interface_energy_J_per_m2": -1.78, "rough_electron_barriers_at_the_semiconductors_upper_and_lower_faces_from_the_field_in_its_middle_eV": [-0.03, 0.08], "depth_of_the_deepest_atom_whose_bonding_differs_from_the_bulks_angstrom": 3.9, "k_mesh": [4, 2, 1], "largest_force_eV_per_angstrom": 0.07, "relaxation_settled": true, "thickest_mixed_layer_angstrom": 1.6, "contact_atoms": 83, "contact_atoms_over_3.6_angstrom_from_the_semiconductors": 44, "structure_from_the_learned_potential": {"lattice_angstrom": [[-6.077, 0.0, 0.0], [-3.038, -11.616, 0.0], [-2.084, -5.065, 38.858]], "species": ["Al", "Al", "Al", "Al", "Al", "Al", "Al", "Al", "Al", "Co", "Co", "Co", "Co", "Co", "Co", "Co", "Co", "Co", "Al", "Al", "Al", "Al", "Al", "Al", "Al", "Al", "Al", "O", "O", "O", "O", "O", "O", "O", "O", "Ga", "Al", "Ga", "Ga", "Ga", "Ga", "O", "O", "O", "O", "O", "O", "O", "O", "Ga", "Ga", "Ga", "Ga", "O", "Ga", "O", "Ga", "Ga", "Ga", "O", "O", "O", "O", "O", "O", "O", "O", "O", "O", "O", "O", "O", "O", "Ga", "Ga", "Ga", "Ga", "Ga", "Ga", "Ga", "Ga", "O", "O", "O", "O", "O", "O", "O", "O", "Ga", "Ga", "Ga", "Ga", "Ga", "Ga", "Ga", "Ga", "O", "O", "O", "O", "O", "O", "O", "O", "O", "O", "O", "O", "O", "O", "O", "O", "Ga", "Ga", "Ga", "Ga", "Ga", "Ga", "Ga", "Ga", "O", "O", "O", "O", "O", "O", "O", "O", "Ga", "Ga", "Ga", "Ga", "Ga", "Ga", "Ga", "Ga", "O", "O", "O", "O", "O", "O", "O", "O", "O", "O", "O", "O", "O", "O", "Ga", "O", "Ga", "Ga", "O", "Ga", "Ga", "Ga", "Ga", "Ga", "O", "O", "O", "O", "O", "O", "O", "O", "Ga", "Ga", "Ga", "Ga", "Ga", "O", "O", "Ga", "Ga", "O", "O", "O", "O", "O", "Ga", "O", "Ga", "Al", "Al", "O", "O", "O", "O", "O", "O", "O", "O", "Al", "Al", "Al", "Al", "Al", "Al", "Al", "Al", "Co", "Co", "Co", "Co", "Co", "Co", "Co", "Co", "Co", "Al", "Al", "Al", "Al", "Al", "Al", "Al", "Al", "Al", "Co", "Co", "Co", "Co", "Co", "Co", "Co", "Co", "Co", "Al", "Al", "Al", "Al", "Al", "Al", "Al", "Al", "Al", "Co", "Co", "Co", "Co", "Co", "Co", "Co", "Co", "Co"], "cartesian_positions_angstrom": [[-3.865, -4.242, -15.817], [-6.218, -5.569, -15.806], [-1.499, -2.958, -15.791], [-2.48, -6.864, -15.767], [-5.197, -1.673, -15.778], [-7.212, -9.45, -15.76], [-4.838, -8.154, -15.754], [-2.833, -0.388, -15.758], [-3.5, -10.712, -15.746], [-4.353, -6.176, -14.402], [-2.041, -4.905, -14.403], [-5.734, -3.616, -14.346], [-6.695, -7.551, -14.315], [-0.967, -1.042, -14.302], [-5.349, -10.077, -14.29], [-7.714, -11.37, -14.282], [-2.955, -8.756, -14.267], [-3.345, -2.336, -14.265], [-6.281, -5.601, -13.064], [-3.913, -4.297, -13.004], [-5.234, -1.639, -12.94], [-1.464, -3.097, -12.914], [-4.772, -7.993, -12.864], [-3.549, -10.603, -12.874], [-2.744, -0.482, -12.863], [-7.148, -9.482, -12.851], [-2.471, -6.807, -12.663], [-7.224, -6.058, -11.566], [-3.88, -7.112, -11.434], [-4.056, -4.217, -11.207], [-7.022, -10.045, -11.154], [-3.849, -10.322, -11.116], [-5.201, -1.622, -11.107], [-2.323, -0.956, -11.044], [-1.444, -3.27, -11.034], [-3.508, -2.462, -10.646], [-0.684, -1.664, -10.191], [-4.163, -5.796, -10.126], [-5.465, -10.547, -10.107], [-7.241, -4.966, -10.06], [-8.355, -10.591, -9.892], [-5.724, -5.552, -9.167], [-2.655, -5.533, -9.093], [-0.452, -0.19, -9.083], [-5.618, -8.884, -9.035], [-6.699, -11.361, -8.981], [-2.617, -8.96, -8.964], [-3.356, -2.778, -8.834], [-6.459, -2.854, -8.823], [-7.149, -8.754, -7.937], [-4.143, -8.76, -7.922], [-4.902, -2.865, -7.78], [-1.887, -2.866, -7.675], [-4.254, -7.05, -7.264], [-5.81, -5.89, -7.126], [-7.28, -7.074, -7.2], [-2.757, -5.912, -7.116], [-6.355, -11.651, -7.078], [-0.257, -0.116, -7.038], [-1.829, -1.232, -6.941], [-4.829, -1.262, -6.938], [-4.553, -4.428, -6.894], [-4.522, -10.25, -6.899], [-1.5, -4.45, -6.876], [-7.59, -10.184, -6.825], [-3.109, -11.474, -5.068], [-6.133, -11.465, -5.068], [-5.997, -5.689, -5.127], [-2.97, -5.693, -5.131], [-3.038, -8.846, -4.931], [-6.076, -8.846, -4.931], [-6.076, -3.038, -4.931], [-3.038, -3.038, -4.931], [-7.596, -10.055, -4.864], [-4.557, -10.055, -4.864], [-4.557, -4.247, -4.864], [-1.519, -4.247, -4.864], [-6.076, -1.428, -4.054], [-3.038, -1.428, -4.054], [-6.076, -7.236, -4.054], [-3.038, -7.236, -4.054], [-4.557, -1.385, -3.02], [-1.519, -1.385, -3.02], [-4.557, -7.193, -3.02], [-7.596, -7.193, -3.02], [-7.596, -10.19, -2.931], [-4.557, -10.19, -2.931], [-4.557, -4.382, -2.931], [-1.519, -4.382, -2.931], [-6.076, -10.147, -1.897], [-3.038, -10.147, -1.897], [-3.038, -4.339, -1.897], [-6.076, -4.339, -1.897], [-4.557, -1.52, -1.087], [-1.519, -1.52, -1.087], [-4.557, -7.328, -1.087], [-7.596, -7.328, -1.087], [-3.038, -2.729, -1.02], [-6.076, -2.729, -1.02], [-3.038, -8.537, -1.02], [-6.076, -8.537, -1.02], [-3.038, -0.118, -0.913], [-6.076, -0.118, -0.913], [-3.038, -5.926, -0.913], [-6.076, -5.926, -0.913], [-4.557, -1.303, 0.913], [-1.519, -1.303, 0.913], [-4.557, -7.111, 0.913], [-7.596, -7.111, 0.913], [-7.596, -10.308, 1.02], [-4.557, -10.308, 1.02], [-4.557, -4.5, 1.02], [-1.519, -4.5, 1.02], [-6.076, -11.517, 1.087], [-3.038, -11.517, 1.087], [-3.038, -5.709, 1.087], [-6.076, -5.709, 1.087], [-4.557, -2.89, 1.897], [-1.519, -2.89, 1.897], [-4.557, -8.698, 1.897], [-7.596, -8.698, 1.897], [-3.038, -2.847, 2.931], [-6.076, -2.847, 2.931], [-3.038, -8.655, 2.931], [-6.076, -8.655, 2.931], [-3.038, -0.036, 3.02], [-6.076, -0.036, 3.02], [-3.038, -5.844, 3.02], [-6.076, -5.844, 3.02], [-4.557, -11.61, 4.054], [-7.596, -11.61, 4.054], [-1.519, -5.802, 4.054], [-4.557, -5.802, 4.054], [-3.038, -2.982, 4.864], [-6.076, -2.982, 4.864], [-3.038, -8.79, 4.864], [-6.076, -8.79, 4.864], [-1.519, -4.192, 4.931], [-4.557, -4.192, 4.931], [-7.596, -10.0, 4.931], [-4.557, -10.0, 4.931], [-1.534, -1.57, 5.075], [-4.55, -1.564, 5.062], [-7.592, -7.376, 5.087], [-4.551, -7.38, 5.08], [-6.056, -2.776, 6.876], [-3.055, -2.756, 6.915], [-6.076, -8.557, 6.917], [-3.047, -8.571, 6.936], [-6.115, -0.108, 6.964], [-6.035, -5.943, 7.029], [-4.616, -1.334, 6.988], [-3.021, -5.964, 7.039], [-1.504, -1.362, 7.015], [-7.569, -7.154, 7.056], [-3.059, -0.184, 7.175], [-4.538, -7.173, 7.057], [-3.041, -4.343, 7.86], [-6.138, -10.106, 7.91], [-5.973, -4.336, 7.9], [-3.093, -10.152, 7.923], [-1.477, -4.286, 8.856], [-4.694, -1.503, 8.918], [-7.648, -10.14, 8.983], [-4.625, -10.144, 8.971], [-1.444, -1.544, 8.979], [-7.539, -7.276, 9.031], [-4.491, -4.363, 9.061], [-4.532, -7.204, 9.063], [-3.085, -1.277, 9.623], [-2.981, -7.121, 10.015], [-6.036, -7.35, 10.091], [-6.07, -1.383, 10.118], [-1.579, -3.884, 10.654], [-3.096, -11.366, 10.912], [-3.082, -2.761, 10.926], [-4.672, -10.209, 10.93], [-7.673, -10.155, 10.96], [-6.156, -8.957, 10.993], [-6.009, -3.042, 11.002], [-2.67, -5.51, 11.02], [-3.117, -0.012, 11.01], [-3.225, -8.695, 11.051], [-4.535, -4.366, 11.084], [-6.039, -5.796, 11.204], [-3.064, -1.454, 12.393], [-7.345, -5.738, 12.459], [-3.205, -8.633, 12.862], [-8.001, -9.936, 12.915], [-1.578, -3.996, 12.972], [-2.07, -7.217, 13.011], [-1.23, -1.346, 12.987], [-4.667, -10.187, 13.016], [-4.2, -4.661, 13.0], [-4.652, -7.765, 13.542], [-6.4, -5.816, 14.078], [-4.638, -6.052, 14.093], [-6.714, -2.704, 14.083], [-1.436, -0.027, 14.228], [-2.937, -4.108, 14.28], [-5.553, -9.192, 14.374], [-8.077, -10.539, 14.585], [-4.003, -1.55, 14.614], [-7.61, -6.988, 14.724], [-5.809, -0.92, 15.897], [-6.82, -4.799, 15.924], [-6.325, -11.26, 15.939], [-2.086, -2.227, 15.943], [-4.535, -3.46, 15.955], [-3.191, -5.989, 16.039], [-3.958, -10.066, 16.056], [-7.627, -8.785, 16.088], [-5.392, -7.421, 16.169], [-3.498, -8.07, 17.346], [-2.604, -4.12, 17.336], [-6.32, -2.854, 17.354], [-3.924, -1.579, 17.363], [-4.985, -5.395, 17.392], [-1.52, -0.326, 17.398], [-7.315, -6.714, 17.4], [-8.228, -10.686, 17.427], [-5.842, -9.383, 17.439], [-3.088, -6.077, 18.825], [-6.815, -4.776, 18.809], [-4.44, -3.5, 18.831], [-4.031, -10.001, 18.862], [-7.761, -8.699, 18.847], [-5.417, -7.384, 18.834], [-2.062, -2.233, 18.84], [-5.752, -0.964, 18.841], [-6.403, -11.298, 18.852], [-4.935, -5.442, 20.234], [-2.574, -4.161, 20.24], [-6.276, -2.88, 20.247], [-5.915, -9.332, 20.242], [-3.563, -8.031, 20.228], [-7.292, -6.736, 20.225], [-3.899, -1.598, 20.253], [-1.524, -0.311, 20.256], [-8.272, -10.635, 20.252], [-3.069, -6.089, 21.659], [-6.78, -4.809, 21.656], [-4.408, -3.524, 21.671], [-4.069, -9.979, 21.647], [-7.792, -8.673, 21.648], [-5.43, -7.375, 21.648], [-2.039, -2.243, 21.672], [-5.749, -0.966, 21.666], [-6.422, -11.283, 21.653]]}, "structure_relaxed_in_r2scan": {"lattice_angstrom": [[-6.077, 0.0, 0.0], [-3.038, -11.616, 0.0], [-2.088, -5.048, 38.83]], "species": ["Al", "Al", "Al", "Al", "Al", "Al", "Al", "Al", "Al", "Co", "Co", "Co", "Co", "Co", "Co", "Co", "Co", "Co", "Al", "Al", "Al", "Al", "Al", "Al", "Al", "Al", "Al", "O", "O", "O", "O", "O", "O", "O", "O", "Ga", "Al", "Ga", "Ga", "Ga", "Ga", "O", "O", "O", "O", "O", "O", "O", "O", "Ga", "Ga", "Ga", "Ga", "O", "Ga", "O", "Ga", "Ga", "Ga", "O", "O", "O", "O", "O", "O", "O", "O", "O", "O", "O", "O", "O", "O", "Ga", "Ga", "Ga", "Ga", "Ga", "Ga", "Ga", "Ga", "O", "O", "O", "O", "O", "O", "O", "O", "Ga", "Ga", "Ga", "Ga", "Ga", "Ga", "Ga", "Ga", "O", "O", "O", "O", "O", "O", "O", "O", "O", "O", "O", "O", "O", "O", "O", "O", "Ga", "Ga", "Ga", "Ga", "Ga", "Ga", "Ga", "Ga", "O", "O", "O", "O", "O", "O", "O", "O", "Ga", "Ga", "Ga", "Ga", "Ga", "Ga", "Ga", "Ga", "O", "O", "O", "O", "O", "O", "O", "O", "O", "O", "O", "O", "O", "O", "Ga", "O", "Ga", "Ga", "O", "Ga", "Ga", "Ga", "Ga", "Ga", "O", "O", "O", "O", "O", "O", "O", "O", "Ga", "Ga", "Ga", "Ga", "Ga", "O", "O", "Ga", "Ga", "O", "O", "O", "O", "O", "Ga", "O", "Ga", "Al", "Al", "O", "O", "O", "O", "O", "O", "O", "O", "Al", "Al", "Al", "Al", "Al", "Al", "Al", "Al", "Co", "Co", "Co", "Co", "Co", "Co", "Co", "Co", "Co", "Al", "Al", "Al", "Al", "Al", "Al", "Al", "Al", "Al", "Co", "Co", "Co", "Co", "Co", "Co", "Co", "Co", "Co", "Al", "Al", "Al", "Al", "Al", "Al", "Al", "Al", "Al", "Co", "Co", "Co", "Co", "Co", "Co", "Co", "Co", "Co"], "cartesian_positions_angstrom": [[-3.864, -4.267, -15.784], [-6.222, -5.584, -15.772], [-1.497, -2.982, -15.757], [-2.487, -6.875, -15.733], [-5.198, -1.692, -15.743], [-7.216, -9.458, -15.726], [-4.842, -8.162, -15.719], [-2.833, -0.403, -15.722], [-3.506, -10.724, -15.712], [-4.36, -6.188, -14.358], [-2.048, -4.923, -14.361], [-5.733, -3.632, -14.321], [-6.702, -7.564, -14.281], [-0.966, -1.061, -14.272], [-5.355, -10.087, -14.248], [-7.718, -11.382, -14.252], [-2.961, -8.768, -14.233], [-3.348, -2.354, -14.229], [-6.287, -5.61, -13.054], [-3.92, -4.308, -12.981], [-5.231, -1.651, -12.92], [-1.466, -3.107, -12.917], [-4.777, -8.008, -12.863], [-3.548, -10.62, -12.872], [-2.744, -0.501, -12.871], [-7.154, -9.494, -12.845], [-2.472, -6.832, -12.685], [-7.214, -6.083, -11.54], [-3.878, -7.152, -11.402], [-4.066, -4.237, -11.172], [-7.038, -10.005, -11.116], [-3.837, -10.35, -11.087], [-5.193, -1.618, -11.071], [-2.321, -0.919, -10.986], [-1.468, -3.257, -10.994], [-3.488, -2.476, -10.688], [-0.681, -1.654, -10.188], [-4.184, -5.816, -10.145], [-5.487, -10.564, -10.144], [-7.267, -4.982, -10.076], [-8.375, -10.576, -9.901], [-5.741, -5.543, -9.14], [-2.678, -5.544, -9.073], [-0.416, -0.195, -9.029], [-5.618, -8.876, -9.006], [-6.693, -11.322, -8.942], [-2.619, -8.965, -8.915], [-3.352, -2.748, -8.831], [-6.454, -2.828, -8.79], [-7.143, -8.752, -7.933], [-4.15, -8.749, -7.915], [-4.888, -2.846, -7.794], [-1.888, -2.856, -7.69], [-4.256, -7.048, -7.212], [-5.807, -5.877, -7.162], [-7.277, -7.072, -7.168], [-2.752, -5.908, -7.141], [-6.35, -11.653, -7.089], [-0.254, -0.12, -7.052], [-1.827, -1.235, -6.899], [-4.818, -1.262, -6.892], [-4.568, -4.411, -6.871], [-4.51, -10.244, -6.864], [-1.518, -4.438, -6.852], [-7.573, -10.182, -6.791], [-3.102, -11.465, -5.033], [-6.127, -11.453, -5.025], [-6.003, -5.679, -5.096], [-2.974, -5.684, -5.1], [-3.038, -8.846, -4.931], [-6.076, -8.846, -4.931], [-6.076, -3.038, -4.931], [-3.038, -3.038, -4.931], [-7.596, -10.055, -4.864], [-4.557, -10.055, -4.864], [-4.557, -4.247, -4.864], [-1.519, -4.247, -4.864], [-6.076, -1.428, -4.054], [-3.038, -1.428, -4.054], [-6.076, -7.236, -4.054], [-3.038, -7.236, -4.054], [-4.557, -1.385, -3.02], [-1.519, -1.385, -3.02], [-4.557, -7.193, -3.02], [-7.596, -7.193, -3.02], [-7.596, -10.19, -2.931], [-4.557, -10.19, -2.931], [-4.557, -4.382, -2.931], [-1.519, -4.382, -2.931], [-6.076, -10.147, -1.897], [-3.038, -10.147, -1.897], [-3.038, -4.339, -1.897], [-6.076, -4.339, -1.897], [-4.557, -1.52, -1.087], [-1.519, -1.52, -1.087], [-4.557, -7.328, -1.087], [-7.596, -7.328, -1.087], [-3.038, -2.729, -1.02], [-6.076, -2.729, -1.02], [-3.038, -8.537, -1.02], [-6.076, -8.537, -1.02], [-3.038, -0.118, -0.913], [-6.076, -0.118, -0.913], [-3.038, -5.926, -0.913], [-6.076, -5.926, -0.913], [-4.557, -1.303, 0.913], [-1.519, -1.303, 0.913], [-4.557, -7.111, 0.913], [-7.596, -7.111, 0.913], [-7.596, -10.308, 1.02], [-4.557, -10.308, 1.02], [-4.557, -4.5, 1.02], [-1.519, -4.5, 1.02], [-6.076, -11.517, 1.087], [-3.038, -11.517, 1.087], [-3.038, -5.709, 1.087], [-6.076, -5.709, 1.087], [-4.557, -2.89, 1.897], [-1.519, -2.89, 1.897], [-4.557, -8.698, 1.897], [-7.596, -8.698, 1.897], [-3.038, -2.847, 2.931], [-6.076, -2.847, 2.931], [-3.038, -8.655, 2.931], [-6.076, -8.655, 2.931], [-3.038, -0.036, 3.02], [-6.076, -0.036, 3.02], [-3.038, -5.844, 3.02], [-6.076, -5.844, 3.02], [-4.557, -11.61, 4.054], [-7.596, -11.61, 4.054], [-1.519, -5.802, 4.054], [-4.557, -5.802, 4.054], [-3.038, -2.982, 4.864], [-6.076, -2.982, 4.864], [-3.038, -8.79, 4.864], [-6.076, -8.79, 4.864], [-1.519, -4.192, 4.931], [-4.557, -4.192, 4.931], [-7.596, -10.0, 4.931], [-4.557, -10.0, 4.931], [-1.529, -1.58, 5.033], [-4.554, -1.578, 5.024], [-7.594, -7.384, 5.05], [-4.554, -7.385, 5.046], [-6.057, -2.772, 6.851], [-3.041, -2.763, 6.878], [-6.083, -8.556, 6.881], [-3.052, -8.571, 6.896], [-6.11, -0.104, 6.91], [-6.045, -5.933, 7.002], [-4.605, -1.326, 6.978], [-3.016, -5.951, 7.0], [-1.509, -1.348, 7.004], [-7.573, -7.153, 7.059], [-3.058, -0.153, 7.032], [-4.54, -7.161, 7.062], [-3.022, -4.344, 7.887], [-6.136, -10.124, 7.896], [-5.986, -4.33, 7.918], [-3.098, -10.162, 7.918], [-1.473, -4.256, 8.883], [-4.661, -1.473, 8.879], [-7.647, -10.144, 8.936], [-4.629, -10.146, 8.935], [-1.452, -1.493, 8.931], [-7.56, -7.274, 8.998], [-4.492, -4.361, 9.017], [-4.542, -7.217, 9.024], [-3.074, -1.332, 9.673], [-3.0, -7.142, 10.017], [-6.051, -7.36, 10.062], [-6.062, -1.406, 10.083], [-1.55, -3.932, 10.752], [-3.1, -11.375, 10.828], [-3.059, -2.786, 10.91], [-4.677, -10.226, 10.958], [-7.671, -10.185, 10.969], [-6.167, -8.973, 10.916], [-5.965, -3.059, 10.926], [-2.739, -5.529, 10.951], [-3.116, -0.01, 10.982], [-3.219, -8.718, 11.018], [-4.495, -4.384, 11.11], [-6.062, -5.797, 11.15], [-3.074, -1.463, 12.432], [-7.266, -5.787, 12.498], [-3.19, -8.658, 12.847], [-8.003, -9.978, 12.869], [-1.543, -4.048, 12.867], [-2.041, -7.245, 12.973], [-1.22, -1.354, 12.952], [-4.66, -10.195, 12.958], [-4.178, -4.685, 12.982], [-4.643, -7.762, 13.431], [-6.365, -5.864, 14.077], [-4.594, -6.081, 14.093], [-6.671, -2.667, 14.126], [-1.446, -0.041, 14.242], [-2.9, -4.12, 14.302], [-5.5, -9.169, 14.368], [-8.068, -10.548, 14.564], [-4.013, -1.555, 14.629], [-7.621, -7.005, 14.716], [-5.82, -0.913, 15.879], [-6.842, -4.768, 15.904], [-6.32, -11.272, 15.904], [-2.098, -2.246, 15.907], [-4.559, -3.454, 15.928], [-3.195, -5.99, 16.004], [-3.952, -10.048, 16.009], [-7.616, -8.788, 16.053], [-5.428, -7.404, 16.175], [-3.502, -8.073, 17.318], [-2.618, -4.119, 17.318], [-6.333, -2.85, 17.34], [-3.93, -1.581, 17.344], [-4.99, -5.382, 17.368], [-1.525, -0.319, 17.368], [-7.334, -6.707, 17.382], [-8.228, -10.674, 17.39], [-5.832, -9.392, 17.404], [-3.091, -6.081, 18.815], [-6.82, -4.782, 18.812], [-4.448, -3.499, 18.823], [-4.036, -9.994, 18.848], [-7.764, -8.691, 18.83], [-5.421, -7.38, 18.825], [-2.072, -2.231, 18.826], [-5.76, -0.954, 18.823], [-6.415, -11.293, 18.832], [-4.939, -5.441, 20.238], [-2.58, -4.16, 20.241], [-6.283, -2.876, 20.244], [-5.919, -9.33, 20.236], [-3.567, -8.031, 20.228], [-7.294, -6.738, 20.231], [-3.908, -1.593, 20.251], [-1.532, -0.307, 20.248], [-8.278, -10.629, 20.244], [-3.073, -6.089, 21.67], [-6.786, -4.808, 21.672], [-4.418, -3.52, 21.682], [-4.074, -9.977, 21.651], [-7.794, -8.674, 21.654], [-5.433, -7.375, 21.665], [-2.05, -2.238, 21.678], [-5.76, -0.957, 21.669], [-6.432, -11.279, 21.652]]}}, {"contact_face": "(210)", "contact_strains_percent": [2.8, -3.8], "area_angstrom2": 35.3, "formula": "Al22Co18Ga31O52", "electron_barrier_eV": -0.03, "hole_barrier_eV": 4.22, "interface_energy_J_per_m2": -1.27, "k_mesh": [6, 4, 1], "largest_force_eV_per_angstrom": 0.063, "relaxation_settled": true, "thickest_mixed_layer_angstrom": 1.5, "contact_atoms": 40, "contact_atoms_over_3.6_angstrom_from_the_semiconductors": 22, "structure_from_the_learned_potential": {"lattice_angstrom": [[0.0, 5.808, 0.0], [-6.077, 0.0, 0.0], [0.732, -2.347, 37.992]], "species": ["Co", "Co", "Al", "Al", "Co", "Co", "Al", "Al", "Co", "Co", "Al", "Al", "O", "O", "O", "O", "Al", "O", "O", "O", "O", "Ga", "Ga", "Ga", "Ga", "O", "O", "O", "O", "Ga", "Ga", "O", "Ga", "Ga", "O", "O", "O", "O", "O", "O", "O", "Ga", "Ga", "Ga", "Ga", "O", "O", "O", "O", "Ga", "Ga", "Ga", "Ga", "O", "O", "O", "O", "O", "O", "O", "O", "Ga", "Ga", "Ga", "Ga", "O", "O", "O", "O", "Ga", "Ga", "Ga", "Ga", "O", "O", "O", "O", "O", "O", "O", "O", "Ga", "Ga", "Ga", "Ga", "O", "O", "O", "O", "Ga", "Ga", "Al", "O", "O", "Ga", "O", "O", "Al", "Al", "Co", "Co", "Al", "Al", "Co", "Co", "Al", "Al", "Co", "Co", "Al", "Al", "Co", "Co", "Al", "Al", "Co", "Co", "Al", "Al", "Co", "Co", "Al", "Al"], "cartesian_positions_angstrom": [[-4.168, 0.902, -16.888], [-4.159, 3.789, -16.876], [-6.006, 5.215, -16.293], [-5.996, 2.335, -16.29], [-1.735, 0.946, -15.675], [-1.743, 3.836, -15.668], [-3.516, 5.278, -14.951], [-3.503, 2.35, -14.763], [-5.461, 0.775, -14.543], [-5.458, 3.674, -14.478], [-1.502, 1.434, -13.032], [-1.531, 4.369, -13.021], [-2.804, 2.823, -12.89], [-0.255, 2.994, -12.861], [-0.258, 0.076, -12.821], [-2.763, 5.737, -12.803], [-4.537, 0.023, -12.486], [-4.548, 1.42, -11.121], [-4.56, 4.4, -11.119], [-1.504, 1.595, -11.049], [-1.529, 4.227, -11.03], [-3.068, 2.883, -10.955], [-6.044, 2.926, -10.946], [-1.521, 0.011, -10.077], [-4.556, -0.002, -9.808], [-3.071, 2.894, -9.032], [-6.042, 2.893, -9.028], [-0.058, 0.048, -8.979], [-2.979, 0.058, -8.976], [-1.519, 2.9, -7.961], [-4.555, 2.906, -7.891], [-4.556, 4.542, -7.088], [-0.023, 5.729, -7.022], [-3.015, 5.73, -7.021], [-1.519, 4.487, -7.042], [-1.518, 1.346, -6.93], [-4.557, 1.331, -6.932], [-3.036, 0.146, -5.085], [-0.002, 0.145, -5.086], [-3.038, 2.77, -4.931], [0.0, 2.77, -4.931], [-1.519, 1.561, -4.864], [-4.557, 1.561, -4.864], [-3.038, 4.38, -4.054], [0.0, 4.38, -4.054], [-1.519, 4.423, -3.02], [-4.557, 4.423, -3.02], [-1.519, 1.426, -2.931], [-4.557, 1.426, -2.931], [0.0, 1.469, -1.897], [-3.038, 1.469, -1.897], [-1.519, 4.288, -1.087], [-4.557, 4.288, -1.087], [0.0, 3.079, -1.02], [-3.038, 3.079, -1.02], [0.0, 5.69, -0.913], [-3.038, 5.69, -0.913], [-1.519, 4.504, 0.913], [-4.557, 4.504, 0.913], [-1.519, 1.308, 1.02], [-4.557, 1.308, 1.02], [0.0, 0.099, 1.087], [-3.038, 0.099, 1.087], [-1.519, 2.918, 1.897], [-4.557, 2.918, 1.897], [0.0, 2.961, 2.931], [-3.038, 2.961, 2.931], [0.0, 5.772, 3.02], [-3.038, 5.772, 3.02], [-4.557, 0.006, 4.054], [-1.519, 0.006, 4.054], [0.0, 2.826, 4.864], [-3.038, 2.826, 4.864], [-4.557, 1.616, 4.931], [-1.519, 1.616, 4.931], [-4.608, 4.23, 5.079], [-1.479, 4.232, 5.081], [-3.054, 3.08, 6.842], [-3.046, 5.608, 6.899], [-0.005, 3.004, 7.025], [-6.058, 5.711, 7.075], [-1.472, 4.456, 7.038], [-4.577, 4.439, 7.055], [-3.139, 1.443, 7.601], [-0.136, 1.43, 8.094], [-4.487, 1.466, 8.965], [-1.84, 1.495, 8.963], [-1.371, 4.442, 8.972], [-4.429, 4.345, 9.045], [-2.856, 4.408, 10.009], [-5.946, 3.815, 9.963], [-3.264, 1.449, 10.299], [-2.746, 2.924, 11.172], [-2.741, 5.822, 11.174], [-0.716, 2.612, 11.806], [-4.633, 1.482, 11.871], [-4.803, 4.388, 11.952], [-3.918, 5.801, 12.645], [-3.904, 2.96, 12.696], [-5.809, 1.476, 13.59], [-5.834, 4.324, 13.636], [-1.549, 5.82, 14.092], [-1.581, 2.906, 14.217], [-3.377, 4.368, 14.739], [-3.392, 1.437, 14.756], [-5.206, 5.803, 15.408], [-5.198, 2.905, 15.42], [-0.957, 1.445, 16.046], [-0.957, 4.36, 16.053], [-2.791, 5.807, 16.665], [-2.795, 2.903, 16.674], [-4.611, 4.356, 17.313], [-4.615, 1.448, 17.313], [-0.367, 5.804, 17.936], [-0.367, 2.904, 17.933], [-2.191, 4.356, 18.57], [-2.188, 1.45, 18.57], [-4.01, 5.808, 19.211], [-4.01, 2.901, 19.214], [-5.843, 4.353, 19.796], [-5.845, 1.446, 19.797], [-1.602, 5.809, 20.489], [-1.599, 2.912, 20.482]]}, "structure_relaxed_in_r2scan": {"lattice_angstrom": [[0.0, 5.808, 0.0], [-6.077, 0.0, 0.0], [0.873, -1.908, 38.002]], "species": ["Co", "Co", "Al", "Al", "Co", "Co", "Al", "Al", "Co", "Co", "Al", "Al", "O", "O", "O", "O", "Al", "O", "O", "O", "O", "Ga", "Ga", "Ga", "Ga", "O", "O", "O", "O", "Ga", "Ga", "O", "Ga", "Ga", "O", "O", "O", "O", "O", "O", "O", "Ga", "Ga", "Ga", "Ga", "O", "O", "O", "O", "Ga", "Ga", "Ga", "Ga", "O", "O", "O", "O", "O", "O", "O", "O", "Ga", "Ga", "Ga", "Ga", "O", "O", "O", "O", "Ga", "Ga", "Ga", "Ga", "O", "O", "O", "O", "O", "O", "O", "O", "Ga", "Ga", "Ga", "Ga", "O", "O", "O", "O", "Ga", "Ga", "Al", "O", "O", "Ga", "O", "O", "Al", "Al", "Co", "Co", "Al", "Al", "Co", "Co", "Al", "Al", "Co", "Co", "Al", "Al", "Co", "Co", "Al", "Al", "Co", "Co", "Al", "Al", "Co", "Co", "Al", "Al"], "cartesian_positions_angstrom": [[-4.386, 0.436, -16.996], [-4.372, 3.335, -16.978], [-6.218, 4.768, -16.318], [-6.208, 1.888, -16.299], [-1.937, 0.462, -15.703], [-1.952, 3.349, -15.691], [-3.764, 4.812, -15.095], [-3.772, 1.85, -15.036], [-5.602, 0.373, -14.576], [-5.566, 3.307, -14.546], [-1.514, 1.576, -12.966], [-1.526, 4.504, -12.922], [-2.733, 3.014, -12.757], [-0.272, 3.072, -12.815], [-0.253, 0.161, -12.747], [-2.697, 5.922, -12.572], [-4.481, 0.157, -12.562], [-4.541, 1.539, -11.073], [-4.542, 4.464, -11.056], [-1.439, 1.726, -10.914], [-1.448, 4.317, -10.898], [-3.023, 3.006, -10.908], [-5.995, 3.02, -10.917], [-1.5, 0.12, -10.039], [-4.546, 0.097, -9.839], [-3.044, 2.955, -8.956], [-6.0, 2.958, -8.942], [-0.018, 0.114, -8.919], [-2.985, 0.113, -8.934], [-1.484, 2.941, -7.938], [-4.523, 2.95, -7.843], [-4.533, 4.562, -6.972], [0.0, 5.75, -7.015], [-3.001, 5.755, -7.017], [-1.502, 4.519, -6.978], [-1.506, 1.375, -6.883], [-4.538, 1.361, -6.869], [-3.023, 0.162, -5.038], [0.002, 0.161, -5.04], [-3.038, 2.77, -4.931], [0.0, 2.77, -4.931], [-1.519, 1.561, -4.864], [-4.557, 1.561, -4.864], [-3.038, 4.38, -4.054], [0.0, 4.38, -4.054], [-1.519, 4.423, -3.02], [-4.557, 4.423, -3.02], [-1.519, 1.426, -2.931], [-4.557, 1.426, -2.931], [0.0, 1.469, -1.897], [-3.038, 1.469, -1.897], [-1.519, 4.288, -1.087], [-4.557, 4.288, -1.087], [0.0, 3.079, -1.02], [-3.038, 3.079, -1.02], [0.0, 5.69, -0.913], [-3.038, 5.69, -0.913], [-1.519, 4.504, 0.913], [-4.557, 4.504, 0.913], [-1.519, 1.308, 1.02], [-4.557, 1.308, 1.02], [0.0, 0.099, 1.087], [-3.038, 0.099, 1.087], [-1.519, 2.918, 1.897], [-4.557, 2.918, 1.897], [0.0, 2.961, 2.931], [-3.038, 2.961, 2.931], [0.0, 5.772, 3.02], [-3.038, 5.772, 3.02], [-4.557, 0.006, 4.054], [-1.519, 0.006, 4.054], [0.0, 2.826, 4.864], [-3.038, 2.826, 4.864], [-4.557, 1.616, 4.931], [-1.519, 1.616, 4.931], [-4.586, 4.221, 5.032], [-1.479, 4.224, 5.039], [-3.041, 3.072, 6.818], [-3.026, 5.606, 6.87], [0.015, 3.01, 6.938], [-6.033, 5.705, 6.998], [-1.452, 4.457, 7.04], [-4.56, 4.435, 7.054], [-3.059, 1.434, 7.625], [-0.102, 1.429, 8.029], [-4.477, 1.454, 8.896], [-1.738, 1.502, 8.895], [-1.33, 4.441, 8.952], [-4.435, 4.319, 9.008], [-2.836, 4.406, 9.958], [-5.914, 3.859, 10.069], [-3.51, 1.436, 10.392], [-2.828, 2.919, 11.102], [-2.814, 5.814, 11.112], [-0.883, 2.589, 11.802], [-4.694, 1.464, 11.813], [-4.887, 4.398, 11.85], [-3.987, 5.771, 12.662], [-4.0, 2.966, 12.714], [-5.896, 1.454, 13.521], [-5.937, 4.296, 13.528], [-1.625, 5.804, 14.047], [-1.656, 2.88, 14.203], [-3.449, 4.356, 14.673], [-3.474, 1.419, 14.697], [-5.28, 5.774, 15.333], [-5.268, 2.893, 15.352], [-1.03, 1.42, 15.996], [-1.032, 4.344, 15.996], [-2.868, 5.789, 16.607], [-2.873, 2.883, 16.62], [-4.69, 4.338, 17.241], [-4.693, 1.428, 17.243], [-0.44, 5.784, 17.894], [-0.44, 2.884, 17.89], [-2.265, 4.335, 18.503], [-2.262, 1.43, 18.507], [-4.089, 5.789, 19.155], [-4.09, 2.879, 19.156], [-5.914, 4.333, 19.743], [-5.918, 1.427, 19.746], [-1.663, 5.783, 20.454], [-1.662, 2.888, 20.449]]}}], "notes_on_the_results": {"notes": ["in cells 1, 2 and 3 one or more of the contact's atoms have at least four O neighbours, as in their oxide, which the mixed layer's thickness can miss; the barrier is that of this reacted interface", "in cells 1, 2 and 3 the two interfaces together hold much more O than the semiconductor's formula gives, as the search could add and remove atoms; a real contact with less O to draw on could have another barrier", "at electron barriers under 0.31 eV the Fermi level is inside r²SCAN's own conduction band, whose electrons may hold the barrier up", "in 2 of its 3 cells the two crystals have mixed, so the interface isn't abrupt: the barrier there is that of the mixed layer found, and not of the contact's own crystal and face, and the interface energy includes the heat of that reaction, as far as this thin cell and short search let it go", "the search could add or remove atoms at the chemical potentials given, as if from a reservoir, and the interface energy includes what that gained; had the two crystals been their only source, with pure elements left over, the same cells would give 1.19 J/m², or less if those elements reacted in turn", "the valence edge is the highest level on the k-mesh, without spin–orbit coupling, so the gap and the hole barrier may be a little over this method's converged values"]}, "run_times": ["structure search with the learned potential PET-MAD, 6 runs (123 to 258 atoms): 548 to 1,095 s each on 16 vCPUs (AMD EPYC, Intel Xeon).", "r²SCAN relaxation, 3 runs (123 to 251 atoms): 165 to 656 s each on 16 vCPUs (AMD EPYC).", "r²SCAN single point (251 atoms): 778 s on 60 vCPUs (Intel Xeon).", "r²SCAN single point, 2 runs (123 to 249 atoms): 158 to 283 s each on 16 vCPUs (AMD EPYC, Intel Xeon)."]}